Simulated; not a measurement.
{"formula": "Ge2SeS", "space_group": "Pmc2_1", "property": "surface energy and band edges", "of": {"face": "(0 1 0)", "termination": "Ge, with S at 1.56 Å beneath it as cut"}, "method": {"name": "r²SCAN+rVV10 on a slab, with HSE06 for the band edges that are marked so", "program": "dft", "known_error": "In our tests on ten faces, ionisation energies were on average 0.4 eV off in HSE06 and 0.8 in r²SCAN, and up to 1.1 and 1.7 too low (MgO), and seven faces' affinities 0.3 and 0.4 eV off on average, and up to 0.9 and 1.2; the surface energy is untested."}, "notes": ["Layers, chains or molecules can stay where the learned potential left them, with forces under the limit, so the outer atoms' moves are unsure.", "The cut isn't flat, but goes round some atoms.", "The cut breaks 5.0 Ge–Se (2.58 Å) bonds per nm², for the two new faces together.", "The slab is bare and stoichiometric. A learned potential (PET-OMat) chose its cut and starting positions, from which r²SCAN+rVV10 relaxed it, with its middle held. A reconstruction may have been missed.", "The remaining notes are on the crystal's structure and ground state.", "The gap in r²SCAN+rVV10 is typically 20 to 30% too narrow, by our tests."], "values": {"surface_energy_J_per_m2": 0.33, "ionisation_energy_eV": 4.86, "electron_affinity_eV": 3.61, "ionisation_energy_hse06_eV": 4.9, "electron_affinity_hse06_eV": 3.35, "gap_at_face_eV": 1.24, "tensile_surface_stress_averaged_over_directions_N_per_m": 0.4, "outer_atoms_move_out_from_slab_middle_A": {"Ge": -0.51}}, "measured": ["Measured on Ge2SeS (alloy, Pnma): ionisation energy 5.6 eV (XPS)."], "structure": {"cell": {"a": 3.703, "b": 4.499, "c": 10.748}, "sites": [["Ge", "2a", 0, 0.1086, 0], ["Ge", "2b", 0.5, 0.3558, 0.2485], ["Se", "2a", 0, 0.2617, 0.7685], ["S", "2b", 0.5, 0.2392, 0.4682]], "relaxed_in": "r²SCAN+rVV10", "starting_structure": "a calculated one from the Materials Project", "slab": {"atoms": 40, "thickness_A": 22.5, "surface_cell": {"a": 3.7, "b": 10.75, "gamma": 90.0}}}, "ground_state": {"method": "r²SCAN+rVV10", "program": "dft", "energy_above_hull_meV_per_atom": 31, "magnetic_order": "none"}, "notes_on_the_results": {"notes": ["Relaxing forms new Ge–Se bonds of 2.54 Å in place of severed ones."]}, "run_times": {"this_property": ["The learned potential PET-OMat, first guess at the structure, which DFT may not use (8 atoms): 10 s on 4 vCPUs (Intel Xeon).", "The learned potential PET-OMat, screening and relaxations of candidate slabs, 4 runs (at most 128 atoms): from 47 s (1 face) to 2.8 min (12 faces) on 16 vCPUs, summing to 5.5 min.", "r²SCAN+rVV10 single point, 8 runs: from 10 s (8 atoms, 90 k-points) to 48 s (24 atoms, 12 k-points, cell with vacuum) on 4 vCPUs (AMD EPYC), summing to 2.9 min.", "r²SCAN+rVV10 single point, 9 runs: from 14 s (32 atoms, 6 k-points, cell with vacuum) to 99 s (40 atoms, 60 k-points, cell with vacuum) on 16 vCPUs (AMD EPYC), summing to 4.6 min.", "r²SCAN+rVV10 relaxation in a fixed cell, 6 runs (cell with vacuum): from 27 s (32 atoms, 6 k-points, 7 steps) to 89 s (48 atoms, 6 k-points, 15 steps) on 16 vCPUs (AMD EPYC), summing to 4.6 min.", "r²SCAN+rVV10 single point with band energies, 3 runs (cell with vacuum): from 54 s (40 atoms, 12 k-points, bands at 21 k-points) to 62 s (48 atoms, 8 k-points, bands at 18 k-points) on 16 vCPUs (AMD EPYC), summing to 2.9 min.", "r²SCAN+rVV10 single point with band energies, 2 runs (8 atoms, bands at 1 k-point): 9 s (36 k-points) and 12 s (96 k-points) on 4 vCPUs (AMD EPYC).", "HSE06 single point with band energies (8 atoms, 96 k-points, bands at 4 k-points): 41 s on 16 vCPUs (AMD EPYC).", "HSE06 single point, 3 runs (cell with vacuum): from 3.5 min (24 atoms, 4 k-points) to 16 min (32 atoms, 6 k-points) on 16 vCPUs (AMD EPYC), summing to 24 min.", "Together these used 12 vCPU-hours.", "These runs were for 4 cuts of its faces together."]}}